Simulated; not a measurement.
{"formula": "Cd4SeF6", "space_group": "R-3m", "property": "band gap", "method": {"name": "HSE06, without phonons or spin–orbit coupling, but for the values that name the coupling", "program": "dft", "known_error": "In our tests on 150 semiconductors to which it gave 1 to 4 eV, HSE06 missed the measured gap by 0.3 eV on average, and was up to about 1 eV too narrow in ionic ones."}, "notes": ["The change that spin–orbit coupling makes to the gap is from HSE06 made self-consistent with it.", "In our tests on 16 gaps under 4 eV, HSE06 with the coupling was 0.2 eV narrower than measured on average, and it can be 1 eV narrower in an ionic crystal.", "Coordinates of k are in the reciprocal axes of the conventional cell."], "caution": "The crystal's structure or ground state is in some doubt; see the notes after the results.", "values": {"band_gap_eV": 1.29, "gap_type": "direct", "valence_top_at": "Γ", "conduction_bottom_at": "Γ", "least_direct_gap_eV": 1.29, "band_gap_with_spin_orbit_eV": 1.14, "least_direct_gap_with_spin_orbit_eV": 1.14}, "structure": {"cell": {"a": 3.891, "c": 37.386}, "sites": [["Cd", "6c", 0, 0, 0.2071], ["Cd", "6c", 0, 0, 0.3773], ["Se", "3a", 0, 0, 0], ["F", "6c", 0, 0, 0.1459], ["F", "6c", 0, 0, 0.2677], ["F", "6c", 0, 0, 0.4389]], "relaxed_in": "r²SCAN", "starting_structure": "a calculated one from the Alexandria database"}, "ground_state": {"method": "r²SCAN", "program": "dft", "energy_above_hull_meV_per_atom": 34, "band_gap_eV": 0.69, "magnetic_order": "none"}, "notes_on_the_results": {"notes": ["The valence bands are as high at the zone-boundary point k = (0, 0, 1.5), to within 0.01 eV.", "The remaining notes are on the crystal's structure and ground state.", "Learned potentials relaxed some other structures of this formula and put them higher, and DFT didn't calculate them, so one may still be lower."]}, "run_times": {"this_property": ["HSE06 single point (11 atoms, 98 k-points): 24 s on 16 vCPUs (Intel Xeon).", "r²SCAN+SOC single point with band energies (11 atoms, 100 k-points, with a search for the band edges over many further k-points): 23 s on 16 vCPUs (Intel Xeon).", "HSE06+SOC single point with band energies (11 atoms, 98 k-points, bands at 1 k-point): 83 s on 32 vCPUs (Intel Xeon).", "Together these used 57 vCPU-minutes."]}}